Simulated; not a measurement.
{"formula": "CdSb", "space_group": "Pbca", "property": "the band gap in LAK, TASK, mTASK or HLE17, semilocal stand-ins for a hybrid", "method": {"name": "a meta-GGA made for gaps, starting from the crystal as relaxed in r²SCAN+rVV10", "program": "VASP 6.6.1", "settings": {"functional": "LAK"}, "run_in": "LAK", "in_general": "Each meta-GGA is self-consistent on the ground state's structure and magnetic order, without spin–orbit coupling. In our tests against measured gaps, mean errors for s–p semiconductors and wide-gap insulators were: TASK +0.1 and −0.5 eV, mTASK +0.4 and +0.5, LAK −0.2 and −2.4, HLE17 −0.3 and −1.7, and r²SCAN −0.6 and −2.5. All were low for oxides with empty d shells, and TASK averaged −0.7 in oxides and fluorides. VASP gives the levels, and our own scripts find the band edges. Any check in GPAW calls Libxc through a wrapper of our own for LAK and HLE17, and makes some of its PAW files afresh."}, "values": {"band_gap_in_LAK_in_eV": 0.49, "excess_of_the_least_direct_gap_over_the_band_gap_in_LAK_in_eV": 0.25}, "structure": {"cell": {"a": 6.495, "b": 8.283, "c": 8.573}, "sites": [["Cd", "8c", 0.0457, 0.1207, 0.1334], ["Sb", "8c", 0.1398, 0.574, 0.8966]], "relaxed_in": "r²SCAN+rVV10", "starting_structure": "a measured one from the Crystallography Open Database"}, "notes_on_the_results": {"notes": ["Band gap in LAK, by VASP, on the structure that r²SCAN+rVV10 gave: 0.49 eV, indirect, from a point near k = (0.43, 0, 0) to a point near k = (0.28, 0.23, 0.13). At their nearest, the two edges' k-points lie 0.25 Å⁻¹ apart. The least direct gap is 0.73 eV, at a point near k = (0.47, 0, 0). Here k is in the reciprocal axes of the conventional cell.", "Band gap in r²SCAN+rVV10 itself, by our DFT code in the ground state: 0.33 eV, indirect, from a point near k = (0.43, 0, 0) to a point near k = (0.28, 0.23, 0.13)."]}, "run_times": {"this_calculation": ["VASP, LAK ground state and band-edge search (16 atoms, 54 k-points): 14 min on 16 vCPUs (AMD EPYC)."]}}